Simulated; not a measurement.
{"formula": "TiSe2", "space_group": "P-3m1", "property": "orbital make-up of the electronic states", "method": {"name": "r²SCAN+rVV10, with Löwdin's projections of the states", "program": "our DFT code", "known_error": "In our tests on 61 crystals, our DFT code and VASP agreed within 0.05 eV on a centre and 1 point on a share nine times in ten, but another choice of orbitals often changes a share by 10 to 60% of itself, and typically moves a centre by 0.1 eV, or by 0.3 for an early metal's d and 0.7 for a metal's p."}, "notes": ["Our DFT code projects the states on free atoms' orbitals, made orthogonal by Löwdin's method, and our own script averages over energy, so counts and shares are approximate.", "A shell's centre is the mean energy of the middle 80% of its filled states, over all its element's atoms, and its marks are the means around their 10% and 90% points. Its count includes its share of the bonds, so a formally empty shell has one too.", "Energies are from the Fermi level, and states are counted down to −17 eV. A shell may have gaps between its marks, so its centre is a mean and needn't be a level. Weight in a distant band can pull a mark far out, and the centre too.", "Densities of states are of both spins, and are converged to about 5%, except beside narrow peaks and in dips. Those at the Fermi level are averaged over about 0.1 eV, so beside a steep edge they take in its tail.", "The rest of the states lies in shells that aren't named, such as most elements' outer s, or in no orbital, as between the atoms. Most metals' empty p shells aren't projected on, so their neighbours' counts and shares take in part of that weight.", "These states are calculated without spin–orbit coupling, which would split Se 4p."], "caution": "The crystal's structure or ground state is in some doubt; see the notes after the results.", "values": {"filled_shells": {"Ti 3d": {"electrons_per_atom": 2.7, "centre_eV": -3.0, "lower_mark_eV": null, "upper_mark_eV": -1.4}, "Se 4p": {"electrons_per_atom": 4.5, "centre_eV": -3.02, "lower_mark_eV": -4.8, "upper_mark_eV": -1.3}}, "states_at_the_fermi_level_per_eV_per_atom": 0.18, "mean_states_per_eV_per_atom_in_ranges_from_the_fermi_level": {"−1.5 to 0 eV": 0.34, "−0.3 to 0 eV": 0.12, "0 to 0.3 eV": 0.36, "0 to 1.5 eV": 0.92}, "shares_at_the_fermi_level_percent": {"Ti 3d": 65, "Se 4p": 31, "the rest": 3}, "states_at_the_fermi_level_per_eV_per_atom_of_its_element": {"Ti 3d": 0.35, "Se 4p": 0.084}}, "structure": {"cell": {"a": 3.543, "c": 6.083}, "sites": [["Ti", "1a", 0, 0, 0], ["Se", "2d", "1/3", "2/3", 0.2501]], "relaxed_in": "r²SCAN+rVV10", "starting_structure": "a measured one from the Crystallography Open Database"}, "ground_state": {"method": "r²SCAN+rVV10", "program": "our DFT code", "energy_above_hull_meV_per_atom": 0, "magnetic_order": "none"}, "notes_on_the_results": {"notes": ["Part of Ti 3d lies far down, among the s bands, which pull its lower mark down to −7.2 eV, so that isn't given as a value.", "Within 1.5 eV of the Fermi level the density of states, per eV and atom and averaged over about 0.1 eV, is highest (2.59) at +1.40 eV. Within 1.5 eV of the Fermi level it is lowest (0.11) at −0.10 eV.", "The remaining notes are on the crystal's structure and ground state.", "Only estimates put some other structures of this formula higher, so one may still be lower. They rest on stored DFT results in our DFT code's r²SCAN, shifted by a fit to the scale of our DFT code's r²SCAN+rVV10. Only the shift depends on structures that a learned potential relaxed."]}, "run_times": {"this_property": ["Our DFT code, r²SCAN+rVV10 single point with density of states (3 atoms, 864 k-points, 4,851-point k-mesh for the density of states): 11 s on 4 vCPUs (AMD EPYC)."]}}